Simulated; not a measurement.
{"step": "SiH2I2* → SiHI2* + H*", "face": "CoSi₂(110)", "about": "Part of a network of reactions for the thermal atomic layer deposition of CoSi2 on itself. The slab was cut from the crystal at rev-vdW-DF2's lattice (a = 5.349 Å), and is 7.6 Å thick, with its lowest 60% of atoms held and Co and Si outermost. In rev-vdW-DF2 its surface energy is 16% above that of the lowest face that was tried, (111), at chemical potentials midway between those of the film's equilibria with its two neighbouring solids. In rev-vdW-DF2's tests of this slab with Cl, CO and an adatom, a finer k-mesh than the energies' moved an energy of adsorption by up to 0.03 eV (1.8%), a wider cell (where the site was the same) by 0.02 eV (1.3%), and more held layers by 0.03 eV (1.8%), where the percentages are of those energies' mean size.", "method": "Plane-wave PAW DFT in our DFT code. rev-vdW-DF2 made the structures and vibrations, from starts that learned potentials proposed, and r²SCAN+rVV10, optB88-vdW and RPBE are single points on those structures. optB88-vdW is close kin to rev-vdW-DF2, so their agreement shows little, and RPBE has no dispersion, so it binds large fragments too weakly. A star marks what is adsorbed. Each fragment is alone in its cell on a clean face, where a film that grows is crowded and rough. Energies are electronic, with no zero-point energy unless they say so. The slab is Co30Si60, with its lowest 54 atoms held, in a cell of 1.21 nm² by 25 Å, with a dipole correction. Its k-mesh is 2×2 shifted for structures and 3×3 shifted for energies, which are extrapolated from a Gaussian smearing of 0.2 eV. Each energy had a search for lower electronic states. rev-vdW-DF2's also tested for a magnet, and the other methods have spin only where it found one. Wavenumbers are with the slab held still, so by the reduced mass the stretch of a bond to one of its atoms is too low, by up to about half where that atom is much the lighter. Reactants and products are each at their lowest found, and apart, from runs that aren't among those timed here. For a metal complex that any cycle doses, a whole silane, H2, O2, O3 and N2O, that is only among the forms in which it lands from the gas. Free molecules and solids were relaxed in rev-vdW-DF2 too, in cells and meshes of their own, and each method has one cutoff for them and the slab. Atoms count as bonded within 1.22 times the sum of their covalent radii plus 0.1 Å, and hollows of different stacking aren't told apart.", "search": "The learned potential PET-MAD began 18 scans and 40 guesses with the bonds half made, and refined the lowest, which it also tried at 24 other places. Another learned potential climbed from 32 copies of the lowest tops. DFT tried 2 of the lowest paths, and a lower one may exist. Moves between sites and conformers are taken to be faster than the step. One calculator jumped between all these structures, which is the likely cause of any warning on its trajectory's energy.", "known_errors": ["Against 15 barriers of small molecules on Ru, Rh, Ir and NiAl, derived from measurements (three are those of functionals that match molecular beams, one of them RPBE), the mean absolute error was 0.41 eV (46% of the mean size) in rev-vdW-DF2, 0.50 (55%) in r²SCAN+rVV10, 0.35 (39%) in optB88-vdW and 0.16 (18%) in RPBE. On average rev-vdW-DF2 put the 7 from the gas 0.56 eV (77%) too low, the 5 splittings on the surface 0.29 eV (31%) too low and the 3 recombinations 0.28 eV (22%) too high. In rev-vdW-DF2, 29 differences between them of over 0.2 eV (0.87 on average) were 58% off, and 86% had the right sign. So rev-vdW-DF2 missed our pass mark (0.2 eV and 25%, with differences under 50% off and 85% right in sign). RPBE met it. Trends between faces are barely tested. No measured case had a halogen, a precursor or a large ligand, or was on Mo or a silicide.", "A random 162 steps were searched again on PET-MAD alone, about three times as hard and from another seed. In rev-vdW-DF2 its top was over 0.1 eV lower (about 14% of a typical barrier) in 24, and that much higher in 11. Only 10 of the lower ones were converged saddles that lead to the products, and those were at most 0.5 eV lower.", "As a test of the program alone, VASP made r²SCAN+rVV10 single points on the same structures for 1099 steps of smaller fragments without spin. Its barriers differed from our DFT code's by a mean 0.004 eV (0.6% of their mean size), and by at most 0.03."], "outcome": "In DFT a rough band between a minimum of the reactants and one of the products showed no saddle above both, so the top is the highest minimum on it.", "top_above_the_reactants_eV": {"rev-vdW-DF2": 0.21, "r²SCAN+rVV10": 0.26, "optB88-vdW": 0.17, "RPBE": 0.06, "range": "0.20 eV, 114% of their mean size (0.09 eV without RPBE)"}, "top_above_the_free_molecule_eV": {"rev-vdW-DF2": -0.76, "r²SCAN+rVV10": -0.8, "optB88-vdW": -0.86, "RPBE": 0.09, "range": "0.95 eV, 151% of their mean size (0.10 eV without RPBE)", "signs": "differ, but only by RPBE's"}, "reaction_energy_eV": {"rev-vdW-DF2": -0.91, "r²SCAN+rVV10": -1.12, "optB88-vdW": -0.78, "RPBE": -0.73, "range": "0.39 eV, 44% of their mean size (0.34 eV without RPBE)", "signs": "agree"}, "rates": {"about": "By transition-state theory, at kT/h over the highest in free energy of the top and the two sides, with no tunnelling, diffusion or count of equivalent paths. Where two fragments meet, a constant is per site, and is to be multiplied by both coverages. The adsorbate's atoms vibrate harmonically on a rigid slab, with imaginary modes and those under 50 cm⁻¹ raised to that, which understates the entropy of what is loosely bound.", "°C": [200, 300, 400], "forward": {"rev-vdW-DF2_zero_point_change_to_the_top_eV": 0.0, "rev-vdW-DF2_prefactor_over_the_top_at_300_°C_per_s": "1.7e+13", "log10_rate_constant_per_s": {"rev-vdW-DF2": [10.8, 11.3, 11.7], "r²SCAN+rVV10": [10.3, 10.9, 11.3], "optB88-vdW": [11.3, 11.7, 12.0], "RPBE": [12.4, 12.6, 12.8], "range": [2.1, 1.7, 1.5], "range_without_RPBE": [1.0, 0.8, 0.7]}}, "backward": {"rev-vdW-DF2_zero_point_change_to_the_top_eV": 0.04, "rev-vdW-DF2_prefactor_over_the_top_at_300_°C_per_s": "3.5e+13", "log10_rate_constant_per_s": {"rev-vdW-DF2": [1.1, 3.3, 4.9], "r²SCAN+rVV10": [-1.7, 1.0, 2.9], "optB88-vdW": [2.9, 4.8, 6.2], "RPBE": [4.6, 6.2, 7.4], "range": [6.3, 5.2, 4.5], "range_without_RPBE": [4.6, 3.8, 3.3]}}, "from_the_gas": {"about": "Of an ideal gas that is trapped at every collision, and then either leaves or takes this step, on 15 sites a nm².", "collisions_per_site_and_s_at_10_Pa": [4800.0, 4400.0, 4000.0], "log10_chance_per_collision": {"rev-vdW-DF2": [0.0, 0.0, 0.0], "r²SCAN+rVV10": [0.0, 0.0, 0.0], "optB88-vdW": [0.0, 0.0, 0.0], "RPBE": [-5.5, -5.1, -4.7], "range": [5.5, 5.1, 4.7], "range_without_RPBE": [0.0, 0.0, 0.0]}}}, "in_rev-vdW-DF2": {"apart": {"SiH2I2*": "I to 1 Co (×2)", "H*": "H to 1 Co and 1 Si", "SiHI2*": "I to 1 Co; Si to 1 Co and 1 Si"}, "along_the_path": {"before": {"eV_against_the_top_on_the_structures_mesh": 0.0, "parting_Si2–H3_Å": 1.49, "bonded": "I to 1 Co"}, "top": {"eV_against_the_top_on_the_structures_mesh": 0.0, "parting_Si2–H3_Å": 1.49, "bonded": "I to 1 Co"}, "after": {"eV_against_the_top_on_the_structures_mesh": -1.02, "parting_Si2–H3_Å": 2.51, "bonded": "Si to 1 Co and 1 Si; H to 1 Co and 1 Si; I to 1 Co"}}, "at_the_top": {"bonds_to_the_slab_Å": {"I5–Co(s)": [2.7]}, "own_bonds_Å": {"I1–Si2": 2.44, "Si2–H3": 1.49, "Si2–H4": 1.49, "Si2–I5": 2.5}, "bader_charge_e": 0.1, "bader_charges_e": {"I1": -0.49, "Si2": 2.21, "H3": -0.62, "H4": -0.62, "I5": -0.39}, "work_function_eV": {"clean": 5.09, "with_it": 4.47}, "d_band_centre_of_the_bonded_atoms_when_clean_eV": -1.17, "largest_move_of_a_slab_atom_Å": 0.14, "wavenumbers_cm-1": "12 18 26 36 72 75 91 290 361 441 620 718 862 2162 2194", "structure_Å": "I1 0.00 0.00 3.56; Si2 -1.51 -1.91 3.78; H3 -0.96 -3.07 3.03; H4 -1.74 -2.20 5.22; I5 -3.76 -1.42 2.83; Co(s) -3.51 -1.42 0.14"}}, "notes": ["SiH2I2* is taken as it lands from the gas, with no full bond from its Si to the slab. A form with one may be much lower, and may be the one in which it lands on another face."], "doubts": ["Some of these results are doubtful; see the notes after them."], "notes_on_the_results": {"doubts": ["On PET-MAD the molecule broke as it landed in 71 of 112 tries, so it probably also has a faster way to split than this one."]}, "run_times": ["a search for a fragment's poses with the learned potential PET-MAD (95 atoms): 1,043 s on 16 vCPUs (AMD EPYC).", "a search for a step's saddles with the learned potential PET-MAD (95 atoms): 1,614 s on 16 vCPUs (AMD EPYC).", "rev-vdW-DF2 search for a saddle and its ends in our DFT code, with the learned potential PET-MAD choosing the steps, 2 runs (95 atoms): 150 to 2,287 s each on 16 vCPUs (AMD EPYC).", "rev-vdW-DF2 relaxation of a slab in our DFT code (90 atoms): 25 s on 16 vCPUs (AMD EPYC).", "rev-vdW-DF2 single point on a slab in our DFT code, with a search for lower electronic states, 3 runs (90 to 95 atoms): 59 to 470 s each on 16 vCPUs (AMD EPYC, Intel Xeon).", "r²SCAN+rVV10 single point on a slab in our DFT code, with a search for lower electronic states, 2 runs (90 to 95 atoms): 132 to 228 s each on 16 vCPUs (AMD EPYC, Intel Xeon).", "optB88-vdW single point on a slab in our DFT code, with a search for lower electronic states, 2 runs (90 to 95 atoms): 40 to 154 s each on 16 vCPUs (AMD EPYC, Intel Xeon).", "RPBE single point on a slab in our DFT code, with a search for lower electronic states, 2 runs (90 to 95 atoms): 38 to 78 s each on 16 vCPUs (AMD EPYC, Intel Xeon).", "searches for saddles and their ends with a learned potential, and not DFT (95 atoms): 42 s on one shared H100.", "rev-vdW-DF2 force constants of an adsorbate by finite differences in our DFT code (95 atoms): 456 s on 16 vCPUs (AMD EPYC)."]}